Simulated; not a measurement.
{"formula": "CsNaPtP2", "space_group": "Cmcm", "property": "refractive index and optical absorption", "method": {"name": "r²SCAN+rVV10 by independent particles, moved to HSE06's gap, without excitons, local fields, phonons or spin–orbit coupling", "program": "dft", "known_error": "In our tests on 54 crystals with direct gaps over 1.2 eV, it missed the refractive index measured below the gap by 3% on average, while Abbe numbers were about a quarter too high, and absorption near the edge was often only half the measured."}, "notes": ["If p, d or f levels of Pt form a band edge, spin–orbit coupling mixes them, which can shrink the spread between polarisations.", "The onsets share the error of HSE06's gap. In our tests on nine compounds of Pd, Pt or Ir without moments, none an oxide, fluoride or chloride, HSE06 missed the measured gap by 0.3 eV on average, either way."], "caution": "The crystal's structure or ground state is in some doubt; see the notes after the results.", "values": {"refractive_index_at_long_wavelengths": 3.11, "electronic_permittivity": 9.68, "refractive_index_at_589_nm": 3.79, "refractive_index_at_589_nm_by_polarisation": {"along a": 3.25, "along b": 4.29, "along c": 4.12}, "birefringence_at_long_wavelengths": 1.013, "birefringence_at_589_nm": 1.047, "abbe_number": null, "onset_of_direct_absorption_at_1_per_μm_eV": 1.16, "onset_above_band_gap_eV": 0.19, "onset_of_direct_absorption_at_10_per_μm_eV": 1.51, "direct_absorption_at_589_nm_per_μm": 30, "efficiency_of_an_ideal_solar_cell_0.5_μm_thick_by_direct_absorption_percent": 25.8}, "structure": {"cell": {"a": 6.648, "b": 12.398, "c": 6.04}, "sites": [["Cs", "4c", 0, 0.4021, 0.25], ["Na", "4c", 0, 0.7911, 0.25], ["Pt", "4a", 0, 0, 0], ["P", "8g", 0.164, 0.1222, 0.25]], "relaxed_in": "r²SCAN+rVV10", "starting_structure": "a calculated one, made by putting other elements into a structure from the Materials Project or the Crystallography Open Database and relaxing it with the learned potential PET-OMat"}, "ground_state": {"method": "r²SCAN+rVV10", "program": "dft", "energy_above_hull_meV_per_atom": 50, "magnetic_order": "none"}, "notes_on_the_results": {"notes": ["Every transition is moved up by 0.42 eV, which makes the least direct gap 1.16 eV, as in HSE06. The band gap in HSE06 is 0.96 eV, and without phonons nothing is absorbed between the two.", "The transition across r²SCAN+rVV10's least direct gap, at Γ, is allowed: its Kane energy 2|p|²/m is 2.69 eV, as a mean over polarisations (0.00 along a, 0.00 along b and 8.1 along c).", "Some polarisation reaches 1 per μm at 1.16 eV, and at 1.94 eV all of them do, a spread of 0.79 eV. By axis, it is first reached at 1.94 eV along a, 1.92 eV along b and 1.16 eV along c.", "Up to 8 eV, the mean ε₂, smoothed by 0.1 eV, has peaks of 11 at 2.3 eV and 6.2 at 6.6 eV.", "Light of 589 nm lies above the direct gap, so the index there is the real part of a complex one, which we haven't tested and which can change fast with the wavelength. The mean index doesn't rise from 656 nm to 486, where it is 3.78 and 2.79, so it has no Abbe number.", "Sunlight (AM1.5G) offers 50.4 mA/cm² above the band gap of 0.96 eV, of which a film 500 nm thick on a mirror, with no reflection at its front, absorbs 42.0 by direct transitions. With only the radiative loss of a perfect absorber with that gap, a film's efficiency would be 25.8%.", "The remaining notes are on the crystal's structure and ground state.", "At its size, the gap in r²SCAN+rVV10 is typically 20 to 40% too narrow, by our tests, and can be under half the real one."]}, "run_times": {"this_property": ["HSE06 single point with band energies (10 atoms, 64 k-points, bands at 3 k-points): 21 s on 16 vCPUs (Intel Xeon).", "r²SCAN+rVV10 single point with independent-particle optics (10 atoms, 128 k-points, 64-point k-mesh for the optics, 102 bands, k·p interpolation between the k-points): 65 s on 4 vCPUs (Intel Xeon).", "r²SCAN+rVV10 single point with independent-particle optics (10 atoms, 128 k-points, 1 k-point for the optics, 26 empty bands): 32 s on 4 vCPUs (Intel Xeon).", "Together these used 12 vCPU-minutes."]}}